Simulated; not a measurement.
{"formula": "Hg2TeO3", "space_group": "Pma2", "property": "orbital make-up of the electronic states", "method": {"name": "r²SCAN+rVV10, with Löwdin's projections of the states", "program": "our DFT code", "known_error": "In our tests on 61 crystals, our DFT code and VASP agreed within 0.05 eV on a centre and 1 point on a share nine times in ten, but another choice of orbitals often changes a share by 10 to 60% of itself, and typically moves a centre by 0.1 eV, or by 0.3 for an early metal's d and 0.7 for a metal's p."}, "notes": ["Our DFT code projects the states on free atoms' orbitals, made orthogonal by Löwdin's method, and our own script averages over energy, so counts and shares are approximate.", "A shell's centre is the mean energy of the middle 80% of its filled states, over all its element's atoms, and its marks are the means around their 10% and 90% points. Its count includes its share of the bonds, so a formally empty shell has one too.", "What a shell has below the lowest energy that is counted, as in the 2s bands of N, O and F, is left out, so its count can be short.", "Energies are from the valence-band top, and states are counted down to −12 eV, or −17 for Hg 5d and Te 5s. A shell may have gaps between its marks, so its centre is a mean and needn't be a level. Weight in a distant band can pull a mark far out, and the centre too.", "The shares of the highest filled and the lowest empty state are means over any states that are degenerate with them. Those within 0.3 eV can differ, since a flatter band nearby can outweigh that state.", "These states are calculated without spin–orbit coupling, which would split Hg 5d and Te 5p.", "The remaining notes are on the crystal's structure and ground state.", "The gap in r²SCAN+rVV10 is typically 20 to 30% too narrow, by our tests."], "caution": "Some of these results are doubtful; see the notes after them.", "values": {"filled_shells": {"Hg 5d": {"electrons_per_atom": 9.9, "centre_eV": -5.56, "lower_mark_eV": -6.8, "upper_mark_eV": -4.1}, "Te 5s": {"electrons_per_atom": 1.3, "centre_eV": -8.42, "lower_mark_eV": -10.2, "upper_mark_eV": -1.1}, "Te 5p": {"electrons_per_atom": 1.9, "centre_eV": -4.28, "lower_mark_eV": -6.7, "upper_mark_eV": -1.3}, "O 2p": {"electrons_per_atom": 5.0, "centre_eV": -2.86, "lower_mark_eV": -6.4, "upper_mark_eV": -0.8}}, "shares_within_0.3_eV_of_the_valence_band_top_percent": {"O 2p": 56, "Hg 5d": 5, "Te 5s": 1, "the rest": 38}, "shares_within_0.3_eV_of_the_conduction_band_bottom_percent": {"Te 5p": 32, "O 2p": 21, "Hg 5d": 3, "the rest": 44}, "shares_of_the_highest_filled_state_percent": {"O 2p": 59, "Hg 5d": 5, "the rest": 36}, "shares_of_the_lowest_empty_state_percent": {"Te 5p": 41, "O 2p": 21, "Hg 5d": 1, "the rest": 37}}, "structure": {"cell": {"a": 11.258, "b": 5.841, "c": 3.546}, "sites": [["Hg", "4d", 0.0605, 0.1849, 0], ["Te", "2c", 0.25, 0.5612, 0.4166], ["O", "2c", 0.25, 0.2491, 0.5208], ["O", "4d", 0.1244, 0.5339, 0.053]], "relaxed_in": "r²SCAN+rVV10", "starting_structure": "a calculated one from the Materials Project"}, "ground_state": {"method": "r²SCAN+rVV10", "program": "our DFT code", "energy_above_hull_meV_per_atom": 46, "magnetic_order": "none"}, "notes_on_the_results": {"notes": ["The rest of the states lies in shells that aren't named, such as most elements' outer s, or in no orbital, as between the atoms. At the conduction-band bottom it is so large that the named shells are a poor description. Most metals' empty p shells aren't projected on, so their neighbours' counts and shares take in part of that weight.", "The remaining notes are on the crystal's structure and ground state.", "The crystal lies 46 meV per atom above another structure of this formula, one built by analogy with a form of Hg₂SeO₃, in space group Ibam."]}, "run_times": {"this_property": ["Our DFT code, r²SCAN+rVV10 single point with density of states (12 atoms, 105 k-points, 800-point k-mesh for the density of states): 35 s on 16 vCPUs (AMD EPYC)."]}}